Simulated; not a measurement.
{"formula": "P2O5", "space_group": "P4_12_12", "property": "Bader charges", "method": {"name": "r²SCAN, with Bader's analysis of the density", "program": "our DFT code", "known_error": "In our tests on over 100 crystals, our DFT code's and VASP's mean charges of an element differed by 0.01 e in the median, and by about 0.3 e at most, in perchlorates, where our DFT code's match a calculation with all the electrons."}, "notes": ["A Bader charge is not an oxidation state: in a salt it's usually smaller, and in an alloy it also counts how the atoms share the space.", "Our own script averages the atoms' charges, and gives any maximum of the density on a bond between two like atoms of a non-metal or metalloid to those atoms.", "The remaining notes are on the crystal's structure and ground state.", "The gap in r²SCAN is typically 20 to 30% too narrow, by our tests."], "values": {"mean_charges_e": {"P": 3.89, "O": -1.56}, "mean_basin_volumes_Å3": {"P": 2.5, "O": 12.6}}, "structure": {"cell": {"a": 8.019, "c": 4.352}, "sites": [["P", "4a", 0.0971, 0.0971, 0], ["P", "4a", 0.7165, 0.7165, 0], ["O", "4a", 0.4503, 0.4503, 0], ["O", "8b", 0.0313, 0.7574, 0.6628], ["O", "8b", 0.1608, 0.2577, 0.7625]], "relaxed_in": "r²SCAN", "starting_structure": "a guess, made by putting other elements into another crystal's structure, and relaxing or resizing it with learned potentials"}, "ground_state": {"method": "r²SCAN", "program": "our DFT code", "energy_above_hull_meV_per_atom": 28, "magnetic_order": "none"}, "notes_on_the_results": {"notes": ["The basins leave out 2% of the cell, where the density is under 0.001 electrons per bohr³.", "The remaining notes are on the crystal's structure and ground state.", "The crystal's relaxation began in space group P2_12_12_1 with 28 atoms in the primitive cell, and ended within 0.03 Å of the higher symmetry of space group P4_12_12.", "The crystal lies 28 meV per atom above another structure of this formula, a measured one (COD 2003536) in space group Pnma, whose strongest bonds, judged by their lengths, form layers."]}, "run_times": {"this_property": ["Our DFT code, r²SCAN single point with Bader charges (28 atoms, 160 k-points): 63 s on 16 vCPUs (Intel Xeon)."]}}